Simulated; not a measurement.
{"formula": "EuOs4B4", "space_group": "P4_2/n", "property": "Mössbauer parameters", "of": {"nucleus": "151Eu"}, "method": {"name": "r²SCAN", "program": "dft", "known_error": "In our tests its isomer shifts missed 26 measured ones by 1.3 mm/s on average, of a range of 14."}, "notes": ["The parameters are for atoms at rest. Velocities are for the γ ray of 21.54 keV. The coupling is eQVzz, for the ground level's tabulated quadrupole moment Q of +903 mb (Stone, IAEA, INDC(NDS)-0833, 2021).", "The isomer shift is against EuF₃, from the density at the nucleus by a straight line that is fitted to the measured shifts of 26 sites. It spreads the shifts of Eu(II) about half as widely again as they are measured. For Eu(III) it has held only in oxides and a fluoride. Beside Cl and Br, r²SCAN left that ion partly divalent, and its shift 4 mm/s too low. We haven't compared this nucleus's calculated couplings with measured ones.", "Spin–orbit coupling is left out, which can move the gradients at and beside Eu and Os. In our tests it moved some heavy elements' by next to nothing, and Bi's in Bi₂Se₃ by over half.", "The gradients are those of the magnetic state, whose order, uneven filling of the orbitals or slight distortion can give a site a gradient or an asymmetry that the structure's symmetry forbids.", "In a metal, Eu that is really trivalent or of intermediate valence can come out too nearly divalent, with a shift that is several mm/s too low.", "The remaining notes are on the crystal's structure and ground state.", "r²SCAN puts Eu's filled 4f levels too high, which narrows the gap of a compound of divalent Eu or closes it, and its volume can be 5% too small. It also binds trivalent Eu too weakly, by about 0.6 eV for each Eu atom beyond its usual error, in our test against measurement.", "r²SCAN can choose the wrong magnetic order in a metal."], "values": {"sites": {"Eu": {"isomer_shift_mm_per_s": -6.5, "quadrupole_coupling_mm_per_s": 16.84, "Vzz_1e21_V_per_m2": 13.4, "asymmetry": 0, "Vzz_axis": "along c"}}}, "structure": {"origin_choice": 2, "cell": {"a": 7.567, "c": 3.997}, "sites": [["Eu", "2a", 0.25, 0.25, 0.25], ["Os", "8g", 0.1054, 0.6416, 0.1367], ["B", "8g", 0.0321, 0.9138, 0.1385]], "relaxed_in": "r²SCAN", "starting_structure": "a calculated one from the Materials Project"}, "ground_state": {"method": "r²SCAN", "program": "dft", "energy_above_hull_meV_per_atom": 0, "magnetic_order": "ferromagnetic"}, "notes_on_the_results": {"notes": ["No hyperfine field is given, since in our tests at Eu and Gd its contact part was 3 to 8 times the whole measured field."]}, "run_times": {"this_property": ["r²SCAN single point with electric field gradients, 2 runs (18 atoms, spin-polarised): 39 s (400 k-points) and 86 s (792 k-points) on 16 vCPUs (AMD EPYC)."]}}